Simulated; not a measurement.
{"formula": "AgAlO2", "space_group": "Pna2_1", "property": "lattice thermal conductivity", "of": {"temperature_K": 300}, "method": {"name": "the phonons' Boltzmann equation with three-phonon, four-phonon and isotope scattering, and wave-like tunnelling between branches, on forces from r²SCAN", "program": "The DFT code, phono3py 4.13 and FourPhonon 1.3, with our own scripts for the force constants", "known_error": "In our test of r²SCAN near 300 K on 7 crystals with such strongly damped phonons, it was typically a factor of 1.4 from the measured value, and mostly too low."}, "notes": ["The conductivity is a mean over directions, for the perfect lattice as it is at 0 K, whether or not that survives to this temperature.", "The force constants were fitted to the forces in 86 randomly displaced supercells, with Born charges found by perturbation theory with r²SCAN.", "The strongest bonds set the cubic forces' share, which says little of a loosely held atom.", "The carriers' medians are weighted by the heat that each mode carries, and that of the free path needn't be the product of the other two. These medians follow whichever modes still carry the heat, so more scattering can raise them.", "Branches are counted from the lowest at each wavevector.", "The phonons' mesh has 567 wavevectors, and a listed mode's share of the heat is that of all its equivalent wavevectors together. The modes nearest Γ also stand for the longer waves that the mesh misses, so their shares, and those of the lowest frequencies, depend on the mesh. The four-phonon rates are sampled at random, so the lifetime and share of a mode that is scattered mostly that way can be far off.", "Tunnelling between branches is in the conductivity, and is left out of the shares of the heat and of the medians. Tunnelling isn't calculated again for any figure in grains, with one isotope or without four-phonon scattering.", "The grains' walls are taken to scatter every phonon.", "Wavevectors q are in the reciprocal axes of the conventional cell.", "The remaining notes are on the crystal's structure and ground state.", "A real form can lie above another if it is made at high pressure or temperature. DFT can also misrank two forms, as r²SCAN puts rutile above anatase, and hcp Co above bcc.", "r²SCAN puts Cu's and Ag's filled d levels too high, so such a compound's gap is typically 0.8 to 1.5 eV too narrow, and can close."], "caution": "Some of these results are doubtful; see the notes after them.", "structure": {"cell": {"a": 5.395, "b": 6.97, "c": 5.417}, "sites": [["Ag", "4a", 0.053, 0.135, 0], ["Al", "4a", 0.0643, 0.6245, -0.0002], ["O", "4a", 0.0313, 0.5682, 0.3145], ["O", "4a", 0.1217, 0.1735, 0.4355]], "relaxed_in": "r²SCAN", "starting_structure": "a measured one from the Crystallography Open Database"}, "values": {"conductivity_W_per_m_K": 1.7, "conductivity_by_axis_W_per_m_K": {"a": 1.6, "b": 1.8, "c": 1.7}, "isotopically_pure_conductivity_W_per_m_K": 1.7, "conductivity_in_100_nm_grains_W_per_m_K": 1.5, "lattice_thermal_diffusivity_mm2_per_s": 0.71, "isochoric_heat_capacity_MJ_per_m3_K": 2.43, "heat_carriers": {"median_free_path_nm": 2.4, "median_speed_km_per_s": 2.0, "median_lifetime_ps": 2.7, "percent_of_heat_capacity_that_carries_half_the_heat": 3.8}, "frequency_below_which_heat_is_carried_cm-1": {"50%": 56, "90%": 412}, "percent_of_heat_by_frequency_cm-1": {"0 to 100": 60, "100 to 200": 8, "200 to 300": 13, "300 to 400": 8, "400 to 500": 3, "500 to 600": 4, "over 600": 4}, "percent_of_heat_by_branch": {"1": 20, "2": 18, "3": 11, "4": 1, "5": 2, "6": 1, "7 to 48": 47}, "modes_that_carry_the_most_heat": [{"branch": 3, "at": "q = (0, 1/7, 0)", "equivalent_wavevectors": 2, "frequency_cm-1": 39, "speed_km_per_s": 5.2, "lifetime_ps": 15, "percent_of_heat": 4.4}, {"branch": 2, "at": "q = (0, 1/7, 0)", "equivalent_wavevectors": 2, "frequency_cm-1": 20, "speed_km_per_s": 2.7, "lifetime_ps": 31, "percent_of_heat": 2.5}, {"branch": 1, "at": "q = (1/9, 0, 0)", "equivalent_wavevectors": 2, "frequency_cm-1": 14, "speed_km_per_s": 2.1, "lifetime_ps": 51, "percent_of_heat": 2.4}, {"branch": 1, "at": "q = (0, 0, 1/9)", "equivalent_wavevectors": 2, "frequency_cm-1": 14, "speed_km_per_s": 2.0, "lifetime_ps": 50, "percent_of_heat": 2.1}, {"branch": 3, "at": "q = (1/9, 0, 0)", "equivalent_wavevectors": 2, "frequency_cm-1": 32, "speed_km_per_s": 4.0, "lifetime_ps": 12, "percent_of_heat": 2.0}, {"branch": 1, "at": "q = (1/9, 1/7, 1/9)", "equivalent_wavevectors": 8, "frequency_cm-1": 26, "speed_km_per_s": 2.2, "lifetime_ps": 13, "percent_of_heat": 2.0}, {"branch": 1, "at": "q = (1/9, 1/7, 0)", "equivalent_wavevectors": 4, "frequency_cm-1": 22, "speed_km_per_s": 2.2, "lifetime_ps": 20, "percent_of_heat": 1.8}, {"branch": 2, "at": "q = (0, 0, 1/9)", "equivalent_wavevectors": 2, "frequency_cm-1": 16, "speed_km_per_s": 2.2, "lifetime_ps": 27, "percent_of_heat": 1.5}], "heat_capacity_weighted_anharmonic_linewidth_percent_of_frequency": 4.8, "cubic_forces_at_classical_thermal_displacements_percent_of_harmonic": 17, "four_phonon_percent_of_heat_carrying_phonons_scattering": 28, "tunnelling_percent_of_conductivity": 28}, "ground_state": {"method": "r²SCAN", "program": "dft", "energy_above_hull_meV_per_atom": 83, "magnetic_order": "none"}, "notes_on_the_results": {"notes": ["The conductivity would be 46% higher without four-phonon scattering, and unchanged in the relaxation-time approximation.", "Our own correction for the longest sound waves, which phono3py's mesh samples poorly, gives 8% of the conductivity.", "At 300 K its phonons are strongly damped. Heat then also shifts their frequencies, which is left out, and can change the value by a third or more.", "A separate calculation of its harmonic spectrum, by frozen waves, found no imaginary mode at its own wavevectors.", "The remaining notes are on the crystal's structure and ground state.", "The crystal lies 83 meV per atom above another structure of this formula, a measured one (COD 1509232) in space group P6_3/mmc."]}, "run_times": {"this_property": ["Drawing of randomly displaced supercells: 2 s on 4 vCPUs (Intel Xeon).", "r²SCAN single point, 88 runs: from 7 s (48 atoms, 12 k-points) to 33 s (80 atoms, 18 k-points) on 16 vCPUs, summing to 21 min.", "r²SCAN single point, 2 runs (48 atoms, 9 k-points): 29 to 30 s each on 4 vCPUs (AMD EPYC).", "r²SCAN DFPT permittivity and Born charges with their ground state (16 atoms, 96 k-points, further k-points of its own for the field's response): 37 s on 16 vCPUs (AMD EPYC).", "phono3py and FourPhonon, phonon Boltzmann transport with three-phonon scattering and randomly sampled four-phonon processes, after a fit of force constants to given forces (16 atoms, 567 three-phonon q-points): 4.0 min on 16 vCPUs (Intel Xeon).", "Together these used 7.0 vCPU-hours."]}}